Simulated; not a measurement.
{"formula": "Ag3BiS3", "space_group": "P2_1/c", "property": "point defect", "of": {"defect": "Bi vacancy"}, "method": {"name": "HSE06 supercell at one k-point, with the atoms held where r²SCAN left them after a search in PBEsol, and corrected for its size", "program": "VASP 6.6.1, with our DFT code for the band gap and the permittivities, and pydefect 0.10.1 for the correction"}, "notes": ["Only the nearest neighbours are listed, so longer bonds may be left out.", "The remaining notes are on the crystal's structure and ground state.", "r²SCAN puts Cu's and Ag's filled d levels too high, so such a compound's gap is typically 0.6 to 1.1 eV too narrow, and can close.", "With spin–orbit coupling a gap in r²SCAN is usually too narrow, so it needn't be nearer the real one than the gap without."], "caution": "Some of these results are doubtful; see the notes after them.", "structure": {"cell": {"a": 6.991, "b": 15.668, "c": 6.338, "beta": 115.56}, "sites": [["Ag", "4e", 0.0247, 0.2407, 0.3125], ["Ag", "4e", 0.0823, 0.5987, 0.5307], ["Ag", "4e", 0.4337, 0.1981, 0.2204], ["Bi", "4e", 0.3115, 0.0386, 0.6802], ["S", "4e", 0.031, 0.6342, 0.9365], ["S", "4e", 0.2858, 0.0585, 0.2614], ["S", "4e", 0.4354, 0.6615, 0.6044]], "relaxed_in": "r²SCAN", "starting_structure": "a guess, made by putting other elements into another crystal's structure, and relaxing or resizing it with learned potentials"}, "values": {"host_band_gap_eV": 1.88, "stable_charges": null, "transition_levels": [{"charges": "+1/-1", "above_valence_band_eV": null, "below_conduction_band_eV": null}, {"charges": "-1/-3", "above_valence_band_eV": 1.44, "below_conduction_band_eV": 0.44}]}, "ground_state": {"method": "r²SCAN", "program": "our DFT code", "energy_above_hull_meV_per_atom": 5, "magnetic_order": "none"}, "notes_on_the_results": {"notes": ["Charges from +3 to −3 were calculated, in a supercell of 84 atoms whose images lie 11.3 Å apart. There, at one mean-value k-point, away from Γ, VASP relaxed 44 defect structures with PBEsol, and then, with r²SCAN, the best at each charge that the defect held. A relaxation stops, often at its first step in the second functional, once it is predicted to gain under 4 meV more in the first or 8 meV in the second, and that gain is counted. One that runs out of steps may have up to 50 meV left. The size correction (after Kumagai and Oba) uses a static permittivity taken as 15.2 to 18.8 by axis. In our DFT code's perturbation theory with r²SCAN a polar vibration is too near zero in frequency to fix the permittivity, and that vibration is taken as real and very soft.", "VASP then ran HSE06 on five of the defect's structures and on the perfect cell, with the atoms held. Those are the states that were stable in r²SCAN or might become so, and the hybrid hasn't tested any other charge. The valence-band top is the perfect cell's highest level, moved by r²SCAN's step from its k-point to the true top, and the gap of 1.9 eV is HSE06's by our DFT code. These values leave out spin–orbit coupling, which narrows the ground state's gap by 0.16 eV.", "As the Fermi level rises through the gap, the defect's charge seems to go from +1 to −1, then −3. (+1/−1) isn't settled: at a charge of 0, its hole might trap itself in so polar a crystal, and no distortion that would trap it was calculated. Whatever that state's energy, the charges +1 and −1 cross 0.81 eV above the valence-band top and 1.08 eV below the conduction-band bottom, so the acceptor level is at least that deep. The charge of +1 may not be stable at all, since the state at a charge of 0 may lie lower. (−1/−3) lies 1.44 eV above the valence-band top and 0.44 eV below the conduction-band bottom. It takes more than one electron at once (negative U), and there the charge −2 lies 0.53 eV higher.", "Counting from the valence-band top, the study from r²SCAN's energies, in the same gap, has (+1/−1) unsettled at 0.76 eV; (−1/−3) at 1.36 eV.", "At a charge of −3, its 4 nearest S (at first 2.57 to 3.08 Å away) move by up to 0.6 Å outwards. At a charge of −1, one S atom nearby moves 1.6 Å, and then has 1 S at 2.12 Å and 2 Ag at 2.44 Å, while one other S atom moves 0.9 Å away from the site. At a charge of +1, one S atom nearby moves 2.6 Å, into the empty site, and then has 2 S at 2.08 Å.", "At a charge of −1 at least one starting structure didn't settle, or rearranged the whole cell, and is left out. At a charge of −1 or above, the vacancy's holes can bond the anions around it in many ways. So further starting structures brought those anions together, or moved one towards the empty site. The most promising new structures, if any, were also relaxed in r²SCAN, and count where it finds them clearly lower. A still lower one isn't ruled out.", "The remaining notes are on the crystal's structure and ground state.", "The ground state's band edges weren't searched for again with spin–orbit coupling, so its gap with that may be too wide."], "on_the_method": {"known_error": "This sort of defect wasn't checked systematically, but donors' levels deeper than 0.1 eV were 0.3 eV from measured ones on average, and anion vacancies' 0.5 eV."}}, "run_times": {"this_property": ["Our DFT code, r²SCAN single point (28 atoms, 16 k-points): 30 s on 4 vCPUs (Intel Xeon).", "Our DFT code, HSE06 single point with band energies (28 atoms, 20 k-points, bands at 4 k-points): 6.0 min on 32 vCPUs (Intel Xeon).", "Our DFT code, r²SCAN single point with band energies (28 atoms, 30 k-points, bands at 4 k-points): 18 s on 16 vCPUs (AMD EPYC).", "Our DFT code, r²SCAN DFPT Γ-point phonons, permittivity and Born charges with their ground state (28 atoms, 24 k-points, further k-points of its own for the field's response): 16 min on 16 vCPUs (Intel Xeon).", "Our DFT code, r²SCAN DFPT Γ-point phonons with their ground state (28 atoms, 96 k-points): 11 min on 16 vCPUs (Intel Xeon).", "pydefect, finite-size charge corrections, 58 runs: 2 to 8 s each on 4 vCPUs, summing to 2.7 min.", "Its runs, timed or not, include those on the perfect crystal, and the semilocal search for the defect's structures."]}}